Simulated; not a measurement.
{"formula": "LaNbO3(TeO3)", "space_group": "P-1", "property": "vacancy", "of": {"defect": "Te vacancy", "charge": 0}, "method": {"name": "r²SCAN supercell, relaxed in a fixed cell", "program": "dft", "known_error": "In 25 pure metals the vacancy's energy was 0.3 eV from the measured one on average and up to 1.1 eV off, and five vacancies other than O's in compounds with a gap were 0.2 to 1.1 eV too low; no alloy or metallic compound was checked, and of magnetic compounds only two oxides, whose O vacancies were 0.3 and 0.9 eV too high."}, "notes": ["Only the neutral defect was calculated, though in a crystal with a gap a charged one may cost less.", "An element's sites are numbered in the order in which the structure lists them.", "The values leave out spin–orbit coupling.", "The remaining notes are on the crystal's structure and ground state.", "In a wide-gap oxide of Ti, V, Nb, Ta, Mo or W, the gap in r²SCAN is typically 0 to 15% below the measured edge of absorption, by our tests."], "structure": {"cell": {"a": 6.81, "b": 7.438, "c": 10.794, "alpha": 79.72, "beta": 76.99, "gamma": 89.75}, "sites": [["La", "2i", 0.1713, 0.2158, 0.1546], ["La", "2i", 0.2608, 0.3601, 0.495], ["Nb", "2i", 0.315, 0.0445, 0.8027], ["Nb", "2i", 0.3261, 0.5402, 0.8003], ["Te", "2i", 0.1696, 0.7012, 0.2003], ["Te", "2i", 0.236, 0.87, 0.4977], ["O", "2i", 0.0004, 0.101, 0.7874], ["O", "2i", 0.0072, 0.4804, 0.8195], ["O", "2i", 0.0319, 0.1787, 0.4043], ["O", "2i", 0.1058, 0.6269, 0.3837], ["O", "2i", 0.2131, 0.7848, 0.8179], ["O", "2i", 0.2493, 0.0663, 0.969], ["O", "2i", 0.3177, 0.4459, 0.9643], ["O", "2i", 0.3185, 0.0419, 0.5895], ["O", "2i", 0.3486, 0.6509, 0.5731], ["O", "2i", 0.3564, 0.3149, 0.7193], ["O", "2i", 0.3956, 0.3897, 0.2583], ["O", "2i", 0.4156, 1.0019, 0.2193]], "relaxed_in": "r²SCAN", "starting_structure": "a measured one from the Crystallography Open Database"}, "values": {"formation_energy_with_its_atom_put_in_its_element_eV": null, "element_as": null, "change_of_net_moment_muB": null}, "ground_state": {"method": "r²SCAN", "program": "dft", "energy_above_hull_meV_per_atom": 0, "magnetic_order": "none"}, "notes_on_the_results": {"notes": ["Its energy isn't settled. Of the 34 atoms over 5.0 Å away, it moves 3 by more than the 0.5 Å that is allowed. The largest such move is O's 0.95 Å, so the supercell may be too small for it, or the crystal unstable. In a supercell of 72 atoms that repeats every 10.1 Å, the calculation gave 5.17 eV for the vacancy on Te1, against trigonal Te (space group P3_121). A lone vacancy's energy in this crystal may be very different, so nothing here counts as a value. A learned potential (PET-OMat) gave DFT its first guess. 12 further starting structures for DFT had a new bond between two of the vacancy's anions, or one anion moved into the empty site. Those gave no clearly lower form."]}, "run_times": {"this_property": ["The learned potential PET-OMat, relaxations of a supercell with a vacancy (71 atoms, 2 defect positions): 3.0 min on 16 vCPUs (AMD EPYC).", "r²SCAN relaxation in a fixed cell, 19 runs (8 k-points): from 50 s (71 atoms, 10 steps) to 3.5 min (71 atoms, 20 steps) on 16 vCPUs, summing to 36 min.", "r²SCAN single point, 42 runs: from 13 s (36 atoms, 16 k-points) to 1.7 min (71 atoms, 8 k-points, spin-polarised) on 16 vCPUs, summing to 39 min.", "Together these used 21 vCPU-hours.", "Its runs, timed or not, include those on the perfect crystal, but not any shared ones behind its element's energy."]}}